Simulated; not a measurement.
{"formula": "Cs2NaErCl6", "space_group": "Fm-3m", "property": "Seebeck coefficient against doping and temperature", "of": {"carriers": "holes"}, "method": {"name": "Boltzmann equation at a constant relaxation time, on r²SCAN's bands with spin–orbit coupling and without rVV10", "program": "VASP 6.6.1 and BoltzTraP2 26.3.1", "known_error": "In our only tests with gaps over 1 eV in r²SCAN, on three oxides and TiCoSb, whose gaps reach 2.2 eV, it fell short of all 14 measured coefficients, typically by a third."}, "notes": ["The bands are VASP's, with its own PAW files, since our DFT code can't give spin–orbit coupling with the PAW files that we made to hold 4f in the core. So their gap without the coupling can differ from the ground state's.", "BoltzTraP2 interpolated the bands from 29 k-points that symmetry leaves distinct, and misses further points near the edges by about 1 meV.", "Each mass is that of one parabolic band with as many holes and the same conductivity or Seebeck coefficient.", "While one sign of carrier conducts, the coefficient depends on how the relaxation time changes with energy, and not on its length. The second set of values has scattering in proportion to the density of states, which in doped crystals missed measurements by more, nearly always falling short, and sometimes had the wrong sign.", "Doping only moves the Fermi level in the static crystal's bands, which is crude at 10²¹ per cm³. Phonon drag and polarons are left out, and whether the crystal can be so doped or so heated isn't calculated.", "The remaining notes are on the crystal's structure and ground state.", "Er is calculated as trivalent, with its 4f electrons held in the core, so their moment and levels are left out. Its PAW file is pslibrary's, regenerated with an added f projector that was set by agreement with VASP.", "The gap in r²SCAN+rVV10 is usually too narrow, but the 4f levels that are left out, above all Pr's and Tb's, can really lie inside a wide gap, and make the real one narrower still."], "caution": "Some of these results are doubtful; see the notes after them.", "structure": {"cell": {"a": 10.59}, "sites": [["Cs", "8c", 0.25, 0.25, 0.25], ["Na", "4a", 0, 0, 0], ["Er", "4b", 0.5, 0.5, 0.5], ["Cl", "24e", 0.2555, 0, 0]], "relaxed_in": "r²SCAN+rVV10", "starting_structure": "a calculated one from the Materials Project"}, "values": {"net_doping_per_cm3": [1e+18, 1e+19, 1e+20, 1e+21], "seebeck_coefficient_microvolt_per_K": {"300 K": [736, 538, 341, 149], "600 K": [795, 596, 398, 200], "900 K": [832, 633, 435, 237]}, "seebeck_coefficient_with_scattering_by_density_of_states_microvolt_per_K": {"300 K": [680, 482, 291, 129], "600 K": [762, 564, 366, 171], "900 K": [799, 600, 402, 204]}, "conductivity_over_relaxation_time_1e18_per_ohm_m_s": {"300 K": [0.011, 0.11, 1.1, 11], "600 K": [0.0097, 0.097, 0.97, 9.2], "900 K": [0.0079, 0.079, 0.78, 7.4]}, "fermi_level_below_the_valence_band_top_eV": {"300 K": [-0.15, -0.09, -0.03, 0.05], "600 K": [-0.36, -0.24, -0.12, 0.01], "900 K": [-0.6, -0.42, -0.24, -0.05]}, "conductivity_mass_in_electron_masses": {"300 K": [2.5, 2.5, 2.5, 2.5], "600 K": [2.9, 2.9, 2.9, 3.0], "900 K": [3.6, 3.6, 3.6, 3.8]}, "seebeck_mass_in_electron_masses": {"300 K": [6.5, 6.6, 6.5, 6.1], "600 K": [5.2, 5.2, 5.1, 4.8], "900 K": [4.6, 4.6, 4.5, 4.4]}, "highest_power_factor_over_relaxation_time_1e10_W_per_m_K2_s": {"300 K": 25, "600 K": 37, "900 K": 42}, "doping_at_that_power_factor_per_cm3": {"300 K": 8e+20, "600 K": 1e+21, "900 K": 1e+21}, "seebeck_coefficient_at_that_power_factor_microvolt_per_K": {"300 K": 168, "600 K": 200, "900 K": 237}, "gap_of_these_bands_eV": 5.77}, "ground_state": {"method": "r²SCAN+rVV10", "program": "our DFT code", "energy_above_hull_meV_per_atom": 0, "magnetic_order_without_4f_moments": "none"}, "notes_on_the_results": {"notes": ["The bands have a gap of 5.77 eV, against a gap of 5.86 eV without spin–orbit coupling. The 4f electrons of Er are held in the core. That leaves out their moments, which would scatter the carriers, and their levels, which may lie in the gap and trap them.", "Within 0.3 eV of their top, the valence bands have maxima at Γ (one valley, shared by 2 bands), at Γ (one valley, 0.06 eV lower) and at Γ (one valley, shared by 2 bands, 0.17 eV lower).", "The highest power factor is sought among the dopings of 10¹⁷ to 10²¹ per cm³ that give the coefficient the carriers' own sign, and leave the Fermi level within 0.5 eV of the gap. At 600 and 900 K it is still rising at one of those limits."]}, "run_times": {"this_property": ["VASP, r²SCAN single point, 2 runs (10 atoms): 75 s (16 k-points, light settings) and 3.7 min (4×4×4 k-mesh) on 4 vCPUs (AMD EPYC).", "VASP, r²SCAN single point with band energies (10 atoms, 3×3×3 k-mesh, bands at 22 k-points): 2.9 min on 16 vCPUs (AMD EPYC).", "VASP, r²SCAN+SOC single point with band energies, 2 runs (10 atoms, 3×3×3 k-mesh): 9.2 min (bands at 10 k-points) and 15 min (bands at 39 k-points) on 16 vCPUs.", "BoltzTraP2, band interpolation and Boltzmann transport (10 atoms, 16 bands, 29 irreducible k-points): 5 s on 4 vCPUs (AMD EPYC).", "BoltzTraP2, band interpolation and search for valleys (10 atoms, 16 bands, 29 irreducible k-points): 2 s on 4 vCPUs (AMD EPYC).", "Together these used 7.5 vCPU-hours."]}}